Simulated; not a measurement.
{"material": "CrB on O-terminated diamond(110)", "family": "contacts to diamond", "design": {"semiconductor": "diamond", "face": "(110)", "contact": "CrB", "termination": "O"}, "name": "CrB on O-terminated diamond(110)", "semiconductor": "diamond", "semiconductor_face": "(110)", "contact": "CrB", "contact_structure": "relaxed from COD 9008948", "contact_space_group": "Cmcm", "spin": "none, so any magnetic order is left out", "terminating_element": "O", "segregated_element": null, "method": "Periodic cells of alternating semiconductor and contact, each with two interfaces and its own orientation of the contact, which takes the strain. The learned potential PET-MAD chose each cell's endings and arrangement. Our DFT code then relaxed all but the semiconductor's middle in r²SCAN (PAW, 480 eV). A barrier joins r²SCAN's Fermi level to the bulk's HSE06 band edges through the electrostatic potential in that middle, with spin–orbit coupling in the valence edge. It and the interface energy are means of the cell's two interfaces. The interface energy is against the bulk semiconductor and the strained contact, whose strain energy is the learned potential's, at the chemical potentials given, which are in the middle of any range that is left free, and against the pure element for any added atoms. That with no reservoir has each cell at the potentials that favour it least, of those that the two crystals allow. A relaxation has settled once its forces are under 0.12 eV/Å and the next step promises under 0.03 eV, or once they are under 0.35 eV/Å and two steps have gained under 0.03 eV.", "check_against_measurements": {"summary": "This method failed its comparison with measurements on such contacts. Against published hole barriers of 38 contacts on bare or terminated diamond, it was 0.62 eV off (root mean square), and 0.31 eV too high on average. The difference between two contacts or terminations was 0.66 eV off, which ties with the 0.67 eV of predicting none. Compounds and interface energies are unchecked. That comparison came before terminated faces were made to keep their order, and a rerun of most of those cases was no better. The calculated gap is 5.30 eV, against a measured 5.47 (as quoted by Baumann and Nemanich, Journal of Applied Physics 83, 2072, 1998). So these values are this method's, and aren't known to be a real contact's.", "properties": {}}, "notes": ["with one cell, the barrier is that of the arrangement found, and another search could give a different one", "the interface energy includes the added atoms' binding, against their own gas or crystal, so it can be negative", "every interface is clean and at 0 K; the search lets the outer 3 to 4 Å of each crystal mix, which for a reactive metal can take up most or all of the contact, as that may be only 11 Å thick", "the search is short and can miss the lowest arrangement, and the barriers have no image lowering or band bending", "the k-mesh is shifted to leave out the zone's centre, so states at a band's very edge aren't sampled; a negative barrier means that the Fermi level lies in the band, and its size is rough", "VASP supplied the band edges' small steps from the k-mesh to the true extrema, and the spin–orbit shift", "each face has one terminating atom for each of its outer atoms, and the search favoured arrangements that keep that layer on it under the contact"], "electron_barrier_eV": 1.95, "hole_barrier_eV": 3.35, "hse06_band_gap_eV": 5.3, "interface_energy_J_per_m2": -0.53, "interface_energy_with_no_reservoir_J_per_m2": -0.53, "values_are": "means over the cells", "cells_without_a_result": 0, "barrier_standard_error_eV": 0.52, "barrier_standard_error_is": "from the 0.52 eV by which such a contact's cells usually scatter", "chemical_potentials_against_the_elements_eV": {"C": 0.0, "Cr": -0.54, "B": -0.54}, "cells": [{"contact_face": "(110)", "contact_strains_percent": [6.3, 4.8], "area_angstrom2": 26.9, "formula": "C90B20Cr20O12", "electron_barrier_eV": 1.95, "hole_barrier_eV": 3.35, "interface_energy_J_per_m2": -0.53, "k_mesh": [6, 4, 1], "largest_force_eV_per_angstrom": 0.332, "relaxation_settled": true, "thickest_mixed_layer_angstrom": 0.0, "contact_atoms": 40, "contact_atoms_over_3.6_angstrom_from_the_semiconductors": 32, "structure_from_the_learned_potential": {"lattice_angstrom": [[2.518, 3.561, 0.0], [-5.035, 3.561, 0.0], [2.425, -0.997, 34.672]], "species": ["B", "B", "B", "B", "Cr", "Cr", "Cr", "Cr", "B", "B", "O", "O", "O", "O", "O", "O", "C", "C", "C", "C", "C", "C", "C", "C", "C", "C", "C", "C", "C", "C", "C", "C", "C", "C", "C", "C", "C", "C", "C", "C", "C", "C", "C", "C", "C", "C", "C", "C", "C", "C", "C", "C", "C", "C", "C", "C", "C", "C", "C", "C", "C", "C", "C", "C", "C", "C", "C", "C", "C", "C", "C", "C", "C", "C", "C", "C", "C", "C", "C", "C", "C", "C", "C", "C", "C", "C", "C", "C", "C", "C", "C", "C", "C", "C", "C", "C", "C", "C", "C", "C", "C", "C", "C", "C", "C", "C", "O", "O", "O", "O", "O", "O", "B", "B", "Cr", "Cr", "Cr", "Cr", "B", "B", "B", "B", "Cr", "Cr", "Cr", "Cr", "B", "B", "B", "B", "Cr", "Cr", "Cr", "Cr", "B", "B", "B", "B", "Cr", "Cr", "Cr", "Cr"], "cartesian_positions_angstrom": [[-0.627, 1.56, -12.913], [-3.122, 3.358, -12.9], [-2.424, 7.021, -12.553], [-2.394, 1.733, -12.523], [-1.127, 3.482, -11.951], [-3.728, 5.201, -11.938], [1.333, 4.223, -10.98], [-1.27, 6.126, -10.979], [-2.594, 4.675, -10.03], [0.084, 2.021, -9.938], [0.029, 3.392, -9.699], [-2.517, 6.94, -9.674], [-2.57, 3.318, -9.598], [-1.427, 5.123, -9.275], [-1.156, 1.659, -9.251], [-3.751, 5.18, -9.199], [0.005, 3.661, -8.214], [-0.005, 0.033, -8.213], [-2.542, 3.577, -8.146], [-1.236, 0.892, -8.108], [-1.276, 4.44, -8.112], [-3.798, 4.421, -8.038], [-2.532, 6.209, -6.956], [-0.008, 2.666, -6.952], [-2.531, 2.64, -6.943], [-1.262, 1.793, -6.91], [-1.274, 5.342, -6.907], [1.242, 1.789, -6.881], [-0.01, 0.001, -5.669], [-0.008, 3.571, -5.681], [1.255, 4.45, -5.665], [-2.53, 3.563, -5.663], [-1.27, 4.449, -5.663], [-3.791, 4.453, -5.64], [-2.522, 6.226, -4.407], [-0.002, 2.671, -4.412], [-1.257, 1.778, -4.409], [-2.524, 2.658, -4.408], [-1.269, 5.335, -4.404], [1.253, 1.783, -4.394], [-2.518, 3.561, -3.147], [-1.259, 4.451, -3.147], [-2.518, 7.121, -3.147], [-3.777, 4.451, -3.147], [0.0, 3.561, -3.147], [-1.259, 0.89, -3.147], [-1.259, 5.341, -1.888], [-2.518, 2.67, -1.888], [-3.777, 5.341, -1.888], [-2.518, 6.231, -1.888], [-1.259, 1.78, -1.888], [0.0, 2.67, -1.888], [-2.518, 3.561, -0.629], [-1.259, 4.451, -0.629], [-2.518, 7.121, -0.629], [-3.777, 4.451, -0.629], [0.0, 3.561, -0.629], [1.259, 4.451, -0.629], [-1.259, 5.341, 0.629], [-2.518, 2.67, 0.629], [-3.777, 5.341, 0.629], [-2.518, 6.231, 0.629], [-1.259, 1.78, 0.629], [0.0, 2.67, 0.629], [-2.518, 3.561, 1.888], [-1.259, 4.451, 1.888], [-2.518, 7.121, 1.888], [-3.777, 4.451, 1.888], [0.0, 3.561, 1.888], [1.259, 4.451, 1.888], [-1.259, 5.341, 3.147], [-2.518, 2.67, 3.147], [-3.777, 5.341, 3.147], [-2.518, 6.231, 3.147], [-1.259, 1.78, 3.147], [0.0, 2.67, 3.147], [1.257, 4.453, 4.398], [-1.258, 4.452, 4.407], [0.0, 3.564, 4.409], [-5.038, 3.564, 4.403], [-3.778, 4.45, 4.403], [-2.518, 3.566, 4.408], [-1.254, 1.78, 5.655], [-1.258, 5.343, 5.663], [-2.515, 6.237, 5.671], [0.01, 2.666, 5.668], [-3.769, 5.338, 5.662], [-2.516, 2.668, 5.667], [-1.253, 0.891, 6.902], [-3.768, 4.448, 6.917], [-1.247, 4.453, 6.914], [0.008, 3.557, 6.935], [2.522, 3.559, 6.938], [-2.508, 3.565, 6.938], [-1.263, 1.788, 8.137], [1.255, 1.774, 8.168], [-1.243, 5.355, 8.156], [-2.519, 6.193, 8.205], [-2.506, 2.676, 8.218], [-0.0, 2.642, 8.218], [1.242, 4.419, 9.296], [-1.228, 4.47, 9.366], [-3.79, 4.437, 9.378], [-0.021, 0.013, 9.401], [-0.005, 3.6, 9.459], [-2.498, 3.672, 9.475], [-1.228, 1.618, 10.459], [-1.165, 5.248, 10.508], [1.089, 1.564, 10.548], [-2.561, 6.88, 10.861], [0.003, 3.376, 10.92], [-2.469, 3.406, 10.953], [-2.438, 2.036, 11.182], [-0.089, 1.114, 11.294], [-1.17, 4.236, 12.231], [1.241, 2.583, 12.238], [-1.22, 1.554, 13.197], [-3.836, 3.262, 13.219], [-2.588, 5.035, 13.769], [-0.02, 3.309, 13.814], [-1.842, 3.41, 14.155], [0.697, 1.65, 14.168], [-0.654, 5.198, 14.879], [1.958, 3.371, 14.876], [-3.154, 4.227, 15.718], [-0.631, 2.454, 15.725], [-1.933, 5.959, 16.477], [0.587, 4.186, 16.456], [-1.23, 4.283, 16.81], [1.29, 2.505, 16.811], [-2.521, 2.449, 17.556], [-0.009, 0.678, 17.554], [-2.538, 5.095, 18.371], [-0.026, 3.322, 18.37], [-3.835, 3.271, 19.111], [-1.317, 1.49, 19.114], [-0.617, 5.148, 19.467], [1.904, 3.376, 19.448], [-1.913, 3.315, 20.204], [0.609, 1.547, 20.207], [-1.985, 5.965, 21.036], [0.618, 4.143, 21.044]]}, "structure_relaxed_in_r2scan": {"lattice_angstrom": [[2.518, 3.561, 0.0], [-5.035, 3.561, 0.0], [2.413, -1.052, 34.654]], "species": ["B", "B", "B", "B", "Cr", "Cr", "Cr", "Cr", "B", "B", "O", "O", "O", "O", "O", "O", "C", "C", "C", "C", "C", "C", "C", "C", "C", "C", "C", "C", "C", "C", "C", "C", "C", "C", "C", "C", "C", "C", "C", "C", "C", "C", "C", "C", "C", "C", "C", "C", "C", "C", "C", "C", "C", "C", "C", "C", "C", "C", "C", "C", "C", "C", "C", "C", "C", "C", "C", "C", "C", "C", "C", "C", "C", "C", "C", "C", "C", "C", "C", "C", "C", "C", "C", "C", "C", "C", "C", "C", "C", "C", "C", "C", "C", "C", "C", "C", "C", "C", "C", "C", "C", "C", "C", "C", "C", "C", "O", "O", "O", "O", "O", "O", "B", "B", "Cr", "Cr", "Cr", "Cr", "B", "B", "B", "B", "Cr", "Cr", "Cr", "Cr", "B", "B", "B", "B", "Cr", "Cr", "Cr", "Cr", "B", "B", "B", "B", "Cr", "Cr", "Cr", "Cr"], "cartesian_positions_angstrom": [[-0.617, 1.545, -12.915], [-3.099, 3.392, -12.889], [-2.417, 7.018, -12.468], [-2.378, 1.748, -12.549], [-1.057, 3.457, -11.945], [-3.75, 5.239, -11.941], [1.232, 4.296, -10.987], [-1.165, 6.048, -11.0], [-2.615, 4.737, -10.036], [0.111, 2.028, -9.955], [0.022, 3.4, -9.685], [-2.507, 6.974, -9.648], [-2.563, 3.378, -9.622], [-1.416, 5.173, -9.243], [-1.176, 1.692, -9.246], [-3.742, 5.218, -9.153], [0.011, 3.668, -8.212], [-0.003, 0.042, -8.24], [-2.542, 3.581, -8.156], [-1.237, 0.91, -8.121], [-1.276, 4.444, -8.114], [-3.793, 4.428, -8.033], [-2.521, 6.209, -6.959], [0.006, 2.676, -6.961], [-2.523, 2.64, -6.95], [-1.248, 1.795, -6.909], [-1.266, 5.337, -6.9], [1.254, 1.789, -6.873], [-0.002, -0.0, -5.676], [0.0, 3.574, -5.681], [1.264, 4.458, -5.665], [-2.526, 3.557, -5.669], [-1.267, 4.45, -5.655], [-3.784, 4.452, -5.644], [-2.52, 6.227, -4.408], [0.005, 2.671, -4.413], [-1.253, 1.779, -4.407], [-2.515, 2.662, -4.408], [-1.261, 5.34, -4.401], [1.26, 1.775, -4.398], [-2.518, 3.561, -3.147], [-1.259, 4.451, -3.147], [-2.518, 7.121, -3.147], [-3.777, 4.451, -3.147], [0.0, 3.561, -3.147], [-1.259, 0.89, -3.147], [-1.259, 5.341, -1.888], [-2.518, 2.67, -1.888], [-3.777, 5.341, -1.888], [-2.518, 6.231, -1.888], [-1.259, 1.78, -1.888], [0.0, 2.67, -1.888], [-2.518, 3.561, -0.629], [-1.259, 4.451, -0.629], [-2.518, 7.121, -0.629], [-3.777, 4.451, -0.629], [0.0, 3.561, -0.629], [1.259, 4.451, -0.629], [-1.259, 5.341, 0.629], [-2.518, 2.67, 0.629], [-3.777, 5.341, 0.629], [-2.518, 6.231, 0.629], [-1.259, 1.78, 0.629], [0.0, 2.67, 0.629], [-2.518, 3.561, 1.888], [-1.259, 4.451, 1.888], [-2.518, 7.121, 1.888], [-3.777, 4.451, 1.888], [0.0, 3.561, 1.888], [1.259, 4.451, 1.888], [-1.259, 5.341, 3.147], [-2.518, 2.67, 3.147], [-3.777, 5.341, 3.147], [-2.518, 6.231, 3.147], [-1.259, 1.78, 3.147], [0.0, 2.67, 3.147], [1.263, 4.454, 4.402], [-1.257, 4.449, 4.406], [0.004, 3.565, 4.406], [-5.031, 3.562, 4.406], [-3.775, 4.455, 4.408], [-2.519, 3.565, 4.406], [-1.257, 1.78, 5.655], [-1.248, 5.347, 5.656], [-2.513, 6.229, 5.67], [0.0, 2.67, 5.668], [-3.777, 5.342, 5.665], [-2.509, 2.678, 5.672], [-1.261, 0.897, 6.904], [-3.778, 4.452, 6.922], [-1.248, 4.461, 6.912], [0.003, 3.563, 6.936], [2.515, 3.562, 6.93], [-2.512, 3.575, 6.944], [-1.261, 1.788, 8.139], [1.255, 1.777, 8.171], [-1.243, 5.351, 8.161], [-2.516, 6.2, 8.205], [-2.508, 2.671, 8.217], [-0.001, 2.647, 8.216], [1.251, 4.42, 9.292], [-1.226, 4.467, 9.371], [-3.781, 4.443, 9.389], [-0.011, 0.015, 9.408], [0.003, 3.596, 9.49], [-2.492, 3.66, 9.478], [-1.221, 1.635, 10.423], [-1.164, 5.258, 10.486], [1.098, 1.59, 10.535], [-2.552, 6.913, 10.853], [0.011, 3.405, 10.896], [-2.471, 3.398, 10.938], [-2.424, 2.022, 11.203], [-0.107, 1.137, 11.298], [-1.255, 4.322, 12.24], [1.381, 2.502, 12.271], [-1.146, 1.486, 13.213], [-3.906, 3.287, 13.246], [-2.57, 4.994, 13.808], [-0.009, 3.3, 13.733], [-1.836, 3.353, 14.141], [0.722, 1.656, 14.193], [-0.649, 5.14, 14.874], [1.966, 3.336, 14.886], [-3.144, 4.192, 15.719], [-0.606, 2.434, 15.704], [-1.922, 5.919, 16.484], [0.596, 4.152, 16.457], [-1.213, 4.251, 16.801], [1.301, 2.477, 16.82], [-2.502, 2.408, 17.561], [-0.005, 0.647, 17.557], [-2.52, 5.055, 18.36], [-0.026, 3.294, 18.361], [-3.828, 3.226, 19.101], [-1.312, 1.452, 19.116], [-0.606, 5.112, 19.464], [1.915, 3.342, 19.433], [-1.919, 3.264, 20.218], [0.619, 1.514, 20.204], [-1.976, 5.934, 21.027], [0.637, 4.12, 21.032]]}}], "run_times": ["structure search with the learned potential PET-MAD, 3 runs (142 to 190 atoms): 821 to 1,158 s each on 16 vCPUs (AMD EPYC).", "r²SCAN relaxation in our DFT code (142 atoms): 181 s on 16 vCPUs (Intel Xeon).", "r²SCAN single point in our DFT code (142 atoms): 471 s on 16 vCPUs (Intel Xeon)."]}